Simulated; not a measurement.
{"formula": "Ag2TeO4", "space_group": "C2/c", "property": "orbital make-up of the electronic states", "method": {"name": "r²SCAN, with Löwdin's projections of the states", "program": "our DFT code", "known_error": "In our tests on 61 crystals, our DFT code and VASP agreed within 0.05 eV on a centre and 1 point on a share nine times in ten, but another choice of orbitals often changes a share by 10 to 60% of itself, and typically moves a centre by 0.1 eV, or by 0.3 for an early metal's d and 0.7 for a metal's p."}, "notes": ["Our DFT code projects the states on free atoms' orbitals, made orthogonal by Löwdin's method, and our own script averages over energy, so counts and shares are approximate.", "A shell's centre is the mean energy of the middle 80% of its filled states, over all its element's atoms, and its marks are the means around their 10% and 90% points. Its count includes its share of the bonds, so a formally empty shell has one too.", "What a shell has below the lowest energy that is counted, as in the 2s bands of N, O and F, is left out, so its count can be short.", "Energies are from the valence-band top, and states are counted down to −12 eV, or −17 for Te 5s. A shell may have gaps between its marks, so its centre is a mean and needn't be a level. Weight in a distant band can pull a mark far out, and the centre too.", "The shares of the highest filled and the lowest empty state are means over any states that are degenerate with them. Those within 0.3 eV can differ, since a flatter band nearby can outweigh that state.", "These states are calculated without spin–orbit coupling, which would split Te 5p.", "The remaining notes are on the crystal's structure and ground state.", "r²SCAN puts Cu's and Ag's filled d levels too high, so such a compound's gap is typically 0.8 to 1.5 eV too narrow, and can close."], "caution": "Some of these results are doubtful; see the notes after them.", "structure": {"cell": {"a": 8.994, "b": 9.294, "c": 13.72, "beta": 90.92}, "sites": [["Ag", "4e", 0, 0.0404, 0.25], ["Ag", "4e", 0, 0.7194, 0.25], ["Ag", "8f", 0.1335, 0.3522, 0.5679], ["Ag", "8f", 0.1774, 0.4399, 0.3252], ["Te", "4a", 0, 0, 0], ["Te", "8f", 0.2064, 0.2932, 0.1042], ["O", "8f", 0.0423, 0.1548, 0.0961], ["O", "8f", 0.0842, 0.4396, 0.1504], ["O", "8f", 0.1213, 0.0756, 0.8927], ["O", "8f", 0.1604, 0.1125, 0.5469], ["O", "8f", 0.1645, 0.3454, 0.9665], ["O", "8f", 0.2363, 0.2862, 0.7749]], "relaxed_in": "r²SCAN", "starting_structure": "a calculated one from the Materials Project"}, "values": {"filled_shells": {"Ag 4d": {"electrons_per_atom": 9.9, "centre_eV": -2.02, "lower_mark_eV": -3.8, "upper_mark_eV": -0.8}, "Te 5s": {"electrons_per_atom": 0.7, "centre_eV": -10.94, "lower_mark_eV": -11.8, "upper_mark_eV": -6.8}, "Te 5p": {"electrons_per_atom": 1.3, "centre_eV": -6.77, "lower_mark_eV": -9.0, "upper_mark_eV": -3.7}, "O 2p": {"electrons_per_atom": 5.0, "centre_eV": -3.85, "lower_mark_eV": -7.4, "upper_mark_eV": -1.2}}, "shares_within_0.3_eV_of_the_valence_band_top_percent": {"Ag 4d": 56, "O 2p": 39, "Te 5p": 1, "the rest": 5}, "shares_within_0.3_eV_of_the_conduction_band_bottom_percent": {"O 2p": 25, "Ag 4d": 14, "Te 5s": 13, "the rest": 48}, "shares_of_the_highest_filled_state_percent": {"Ag 4d": 58, "O 2p": 38, "the rest": 4}, "shares_of_the_lowest_empty_state_percent": {"O 2p": 22, "Ag 4d": 16, "Te 5s": 13, "the rest": 50}}, "ground_state": {"method": "r²SCAN", "program": "our DFT code", "energy_above_hull_meV_per_atom": 0, "magnetic_order": "none"}, "notes_on_the_results": {"notes": ["The rest of the states lies in shells that aren't named, such as most elements' outer s, or in no orbital, as between the atoms. At the conduction-band bottom it is so large that the named shells are a poor description. Most metals' empty p shells aren't projected on, so their neighbours' counts and shares take in part of that weight.", "The remaining notes are on the crystal's structure and ground state.", "The ground state's band edges weren't searched for again with spin–orbit coupling, so its gap with that may be too wide."]}, "run_times": {"this_property": ["Our DFT code, r²SCAN single point with density of states (42 atoms, 75 k-points, 324-point k-mesh for the density of states): 2.4 min on 16 vCPUs (AMD EPYC)."]}}